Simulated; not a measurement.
{"formula": "NbCo2Ir", "space_group": "P4/mmm", "property": "magnetocrystalline anisotropy and orbital moments", "method": {"name": "r²SCAN with spin–orbit coupling, in the projected form, by second variation, summed by tetrahedra, without the spins' canting", "program": "dft", "known_error": "On 20 ferromagnetic metals in our tests, given their measured structures and orders, it had the measured easy direction for 16 and the anisotropy constant within a factor of two for 10, but another order can reverse its sign. r²SCAN has no unique form for spins that can tilt. On 60 random magnets with small cells, in the DFT code but with smearing, older PAW data and coarser k-meshes, the spin–orbit part in its multicollinear form, which we trust less, differed from the projected form's by a median of 21%, and had the other sign for 6."}, "notes": ["The anisotropy field is 2K/M, the magnetic hardness is √(K/μ₀M²), and the bound on the energy product is for a coercivity as large as that field.", "With so heavy an element, second variation can be a third off a self-consistent result.", "The anisotropy is for 0 K, and includes the dipolar energy. We haven't tested the orbital moments against measurements.", "The remaining notes are on the crystal's structure and ground state.", "r²SCAN puts the magnetic metals Cr, Fe and Co too low in energy beside many of their compounds, so one that has been made can seem unstable, most of all where that element is among its competing phases.", "r²SCAN can give a metal moments that are too large, or that the real one lacks, and can choose the wrong order."], "values": {"anisotropy_constant_MJ_per_m3": 1.83, "anisotropy_energy_meV_per_magnetic_atom": 0.3, "easy_axis": "c", "direction_is_clear_of_the_k_point_error": true, "anisotropy_field_T": 13, "magnetic_hardness_parameter": 4.18, "bound_on_the_energy_product_kJ_per_m3": 26, "spin_magnetisation_T": 0.36, "orbital_moments_μB": {"spins along c": {"Nb": -0.011, "Co": 0.038, "Ir": 0.018}, "spins along a": {"Nb": -0.007, "Co": 0.052, "Ir": 0.011}}}, "structure": {"cell": {"a": 3.757, "c": 3.697}, "sites": [["Nb", "1a", 0, 0, 0], ["Co", "2e", 0, 0.5, 0.5], ["Ir", "1c", 0.5, 0.5, 0]], "relaxed_in": "r²SCAN", "starting_structure": "a calculated one from the Alexandria database"}, "ground_state": {"method": "r²SCAN", "program": "dft", "energy_above_hull_meV_per_atom": 52, "magnetic_order": "ferromagnetic"}, "notes_on_the_results": {"notes": ["Spin–orbit coupling is added to the collinear state by second variation. In r²SCAN the spin moments within atomic spheres are Nb −0.30, Co 1.09, Ir 0.08 μB.", "The easy axis is c. Spins at right angles to it, along a, cost 0.297 meV per magnetic atom more, so K = 1.83 MJ/m³, to within about 0.18 from the k-points and how they are summed.", "In meV per magnetic atom, the energy along a less that along c is made of +0.269 from spin–orbit coupling in second variation with smearing, +0.036 from removing the smearing and −0.008 from the dipolar fields between the atoms (without a sample's shape). Half the change in each element's spin–orbit energy is Nb +0.116, Co −0.448, Ir +0.543. That splits what two elements cause together equally between them, and would add up to the first part if second order were exact.", "Orbital moments are means over a site's atoms, projected on orthogonalised (Löwdin) atomic orbitals, in second variation, and positive where parallel to the atom's spin.", "The dipolar part is summed over the spin density of the run without spin–orbit coupling. It leaves out each atom's field on itself, taking an atom to be all the points that lie nearest to it.", "In its projected form, r²SCAN sees the spin density only along the direction that is being tested, so a tilt of the spins away from that direction has no exchange field. Symmetry lets the spins cant when they lie along some of these directions. The projected form leaves out the energy of that canting, which can exceed the whole anisotropy, and reverse its sign.", "The finest k-mesh has 18,522 points. The directions' energies are summed on it by tetrahedra, which have no smearing but converge more slowly with the k-mesh. The density, the spin and orbital moments and the elements' shares have a Gaussian smearing of 0.1 eV. The PAW data and the cutoff, of 627 eV, are the defaults of the DFT code."]}, "run_times": {"this_property": ["r²SCAN single point (4 atoms, 686 k-points, spin-polarised): 52 s on 4 vCPUs (Intel Xeon).", "NumPy and SciPy, dipolar sum over the spin density: 8 s on 4 vCPUs (Intel Xeon).", "r²SCAN single point with force-theorem magnetic anisotropy, continued from the converged state, 2 runs (4 atoms, 686 k-points, spin-polarised): 1.9 min (5,488-point k-mesh for the non-self-consistent bands) and 3.0 min (18,522-point k-mesh for the non-self-consistent bands) on 4 vCPUs (Intel Xeon).", "Together these used 24 vCPU-minutes."]}}